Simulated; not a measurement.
{"formula": "ScMo3B4", "space_group": "Amm2", "property": "electric field gradients and quadrupole couplings", "method": {"name": "r²SCAN", "program": "dft", "known_error": "In our tests on 74 crystals, 83 quadrupole couplings of various elements lay typically 10% from the measured ones, and within 25% four times in five, though small ones can be far off."}, "notes": ["The gradients are for atoms at rest. Vzz is the tensor's principal value of largest size. A coupling is the size of eQVzz/h, for the isotope's tabulated quadrupole moment Q (Stone, IAEA, INDC(NDS)-0833, 2021). A site's number counts its element's sites in the structure's order."], "caution": "Some of these results are doubtful; see the notes after them.", "structure": {"cell": {"a": 6.227, "b": 3.2, "c": 8.59}, "sites": [["Sc", "2a", 0, 0, 0], ["Mo", "2b", 0.5, 0, 0.0087], ["Mo", "4c", 0.2557, 0, 0.2964], ["B", "2a", 0, 0, 0.7098], ["B", "2b", 0.5, 0, 0.7147], ["B", "4c", 0.2525, 0, 0.5972]], "relaxed_in": "r²SCAN", "starting_structure": "a calculated one, made by putting other elements into a structure from the Materials Project or the Crystallography Open Database and relaxing it with the learned potential PET-OMat"}, "values": {"sites": {"Sc": {"Vzz_1e21_V_per_m2": 0.99, "asymmetry": 0.2, "isotope": "45Sc", "quadrupole_coupling_size_MHz": 5.27, "highest_NQR_line_MHz": 1.13}, "Mo1": {"Vzz_1e21_V_per_m2": -4.49, "asymmetry": 1.0, "isotope": "95Mo", "quadrupole_coupling_size_MHz": 2.39, "highest_NQR_line_MHz": 0.632}, "Mo2": {"Vzz_1e21_V_per_m2": 2.54, "asymmetry": 0.63, "isotope": "95Mo", "quadrupole_coupling_size_MHz": 1.35, "highest_NQR_line_MHz": 0.38}, "B1": {"Vzz_1e21_V_per_m2": 0.27, "asymmetry": 0.98, "isotope": "11B", "quadrupole_coupling_size_MHz": 0.264, "highest_NQR_line_MHz": 0.151}, "B2": {"Vzz_1e21_V_per_m2": -0.08, "asymmetry": 0.81, "Vzz_axis": "along b", "isotope": "11B", "quadrupole_coupling_size_MHz": 0.082, "highest_NQR_line_MHz": 0.045}, "B3": {"Vzz_1e21_V_per_m2": -0.12, "asymmetry": 0.75, "Vzz_axis": "along b", "isotope": "11B", "quadrupole_coupling_size_MHz": 0.122, "highest_NQR_line_MHz": 0.066}}}, "ground_state": {"method": "r²SCAN", "program": "dft", "energy_above_hull_meV_per_atom": 50, "magnetic_order": "none"}, "notes_on_the_results": {"notes": ["By Löwdin's projections, B1's p orbital along the axis of Vzz holds 0.82 electrons, and the two across it 0.91 each on average; B2's p orbital along the axis of Vzz holds 0.89 electrons, and the two across it 0.86 each on average; B3's p orbital along the axis of Vzz holds 0.90 electrons, and the two across it 0.86 each on average. These counts move charge from anions to cations, so they compare only between sites with like neighbours, and to about 0.03 electron. In our tests an imbalance of under 0.2 electron followed the gradient poorly.", "At Sc, Mo1 and Mo2, a coarser mesh of k-points may change the gradient by up to a quarter, or by 0.04 × 10²¹ V/m² where it is small.", "Where the asymmetry is near 1, Vzz's sign and axis say little."]}, "run_times": {"this_property": ["r²SCAN single point with electric field gradients, 2 runs (8 atoms): 13 s (2,240 k-points) and 22 s (4,800 k-points) on 16 vCPUs (AMD EPYC).", "r²SCAN single point (8 atoms, 1,024 k-points): 24 s on 4 vCPUs (AMD EPYC).", "Together these used 11 vCPU-minutes."]}}